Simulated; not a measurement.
{"formula": "Sc6Ge2SbTe3", "space_group": "C2/m", "property": "orbital make-up of the electronic states", "method": {"name": "r²SCAN, with Löwdin's projections of the states", "program": "our DFT code", "known_error": "In our tests on 61 crystals, our DFT code and VASP agreed within 0.05 eV on a centre and 1 point on a share nine times in ten, but another choice of orbitals often changes a share by 10 to 60% of itself, and typically moves a centre by 0.1 eV, or by 0.3 for an early metal's d and 0.7 for a metal's p."}, "notes": ["Our DFT code projects the states on free atoms' orbitals, made orthogonal by Löwdin's method, and our own script averages over energy, so counts and shares are approximate.", "A shell's centre is the mean energy of the middle 80% of its filled states, over all its element's atoms, and its marks are the means around their 10% and 90% points. Its count includes its share of the bonds, so a formally empty shell has one too.", "Energies are from the Fermi level, and states are counted down to −17 eV. A shell may have gaps between its marks, so its centre is a mean and needn't be a level. Weight in a distant band can pull a mark far out, and the centre too.", "Densities of states are of both spins, and are converged to about 5%, except beside narrow peaks and in dips. Those at the Fermi level are averaged over about 0.1 eV, so beside a steep edge they take in its tail.", "The rest of the states lies in shells that aren't named, such as most elements' outer s, or in no orbital, as between the atoms. Most metals' empty p shells aren't projected on, so their neighbours' counts and shares take in part of that weight.", "The d shell of Sc is wide enough to take in part of the neighbours' states, so its weight in the filled states and at the Fermi level can be too high.", "These states are calculated without spin–orbit coupling, which would split Sb 5p and Te 5p."], "values": {"filled_shells": {"Sc 3d": {"electrons_per_atom": 1.8, "centre_eV": -2.52, "lower_mark_eV": -6.7, "upper_mark_eV": -0.8}, "Ge 4s": {"electrons_per_atom": 1.5, "centre_eV": -8.49, "lower_mark_eV": -9.0, "upper_mark_eV": -7.2}, "Ge 4p": {"electrons_per_atom": 3.5, "centre_eV": -2.05, "lower_mark_eV": -4.1, "upper_mark_eV": -1.2}, "Sb 5s": {"electrons_per_atom": 1.6, "centre_eV": -9.9, "lower_mark_eV": -10.2, "upper_mark_eV": -8.4}, "Sb 5p": {"electrons_per_atom": 4.0, "centre_eV": -2.91, "lower_mark_eV": -4.8, "upper_mark_eV": -1.6}, "Te 5s": {"electrons_per_atom": 1.7, "centre_eV": -12.25, "lower_mark_eV": -12.8, "upper_mark_eV": -11.1}, "Te 5p": {"electrons_per_atom": 4.7, "centre_eV": -3.87, "lower_mark_eV": -5.2, "upper_mark_eV": -2.3}}, "states_at_the_fermi_level_per_eV_per_atom": 0.24, "mean_states_per_eV_per_atom_in_ranges_from_the_fermi_level": {"−1.5 to 0 eV": 0.3, "−0.3 to 0 eV": 0.19, "0 to 0.3 eV": 0.38, "0 to 1.5 eV": 0.81}, "shares_at_the_fermi_level_percent": {"Sc 3d": 84, "Te 5p": 4, "Ge 4p": 3, "Sb 5p": 2, "the rest": 6}, "states_at_the_fermi_level_per_eV_per_atom_of_its_element": {"Sc 3d": 0.4, "Ge 4s": 0.001, "Ge 4p": 0.049, "Sb 5s": 0.002, "Sb 5p": 0.055, "Te 5s": 0.001, "Te 5p": 0.042}}, "structure": {"cell": {"a": 17.877, "b": 4.059, "c": 8.222, "beta": 103.9}, "sites": [["Sc", "4i", 0.1679, 0, 0.1125], ["Sc", "4i", 0.1752, 0, 0.5663], ["Sc", "4i", 0.4875, 0, 0.7488], ["Ge", "4i", 0.332, 0, 0.6639], ["Sb", "2a", 0, 0, 0], ["Te", "2c", 0, 0, 0.5], ["Te", "4i", 0.3365, 0, 0.1659]], "relaxed_in": "r²SCAN", "starting_structure": "a calculated one from the Alexandria database"}, "ground_state": {"method": "r²SCAN", "program": "our DFT code", "energy_above_hull_meV_per_atom": 10, "magnetic_order": "none"}, "notes_on_the_results": {"notes": ["Within 1.5 eV of the Fermi level the density of states, per eV and atom and averaged over about 0.1 eV, is highest (1.85) at the upper end of that range. Within 1.5 eV of the Fermi level it is lowest (0.11) at −0.65 eV."]}, "run_times": {"this_property": ["Our DFT code, r²SCAN single point with density of states (12 atoms, 405 k-points, 2,601-point k-mesh for the density of states): 1.8 min on 16 vCPUs (AMD EPYC)."]}}